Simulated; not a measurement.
{"material": "Ag₃In on GaAs(110)", "family": "metallic compounds on III–V and II–VI semiconductors", "design": {"semiconductor": "GaAs", "face": "(110)", "contact": "Ag3In"}, "name": "Ag₃In on GaAs(110)", "semiconductor": "GaAs", "semiconductor_face": "(110)", "contact": "Ag3In", "contact_structure": "relaxed from COD 1510013", "contact_space_group": "Pm-3m", "spin": "none, so any magnetic order is left out", "terminating_element": null, "segregated_element": null, "method": "Periodic cells of alternating semiconductor and contact, each with two interfaces and its own orientation of the contact, which takes the strain. The learned potential PET-MAD chose each cell's endings and arrangement. Our DFT code then relaxed all but the semiconductor's middle in r²SCAN (PAW, 480 eV). A barrier joins r²SCAN's Fermi level to the bulk's HSE06 band edges through the electrostatic potential in that middle, with spin–orbit coupling in the valence edge. It and the interface energy are means of the cell's two interfaces. The interface energy is against the bulk semiconductor and the strained contact, whose strain energy is the learned potential's, at the chemical potentials given, which are in the middle of any range that is left free, and against the pure element for any added atoms. That with no reservoir has each cell at the potentials that favour it least, of those that the two crystals allow. A relaxation has settled once its forces are under 0.12 eV/Å and the next step promises under 0.03 eV, or once they are under 0.35 eV/Å and two steps have gained under 0.03 eV.", "check_against_measurements": {"summary": "This method failed its comparison with measurements on such contacts. Against 47 published barriers of cleanly laid contacts on III–V crystals, nearly all pure metals and two on an antimony-covered face, it was 0.30 eV off (root mean square), and 0.19 eV too low on average. The difference between two contacts on one crystal was 0.22 eV off, which is worse than the 0.17 eV of predicting none, though the difference between two semiconductors under one metal did beat that. These compounds, the ordered alloys and interface energies are unchecked. So these values are this method's, and aren't known to be a real contact's.", "properties": {}}, "notes": ["arsenic's chemical potential is against its layers as r²SCAN relaxed them, which lie much further apart than in grey arsenic", "every interface is clean and at 0 K; the search lets the outer 3 to 4 Å of each crystal mix, which for a reactive metal can take up most or all of the contact, as that may be only 11 Å thick", "the search is short and can miss the lowest arrangement, and the barriers have no image lowering or band bending", "the k-mesh is shifted to leave out the zone's centre, so states at a band's very edge aren't sampled; a negative barrier means that the Fermi level lies in the band, and its size is rough", "VASP supplied the band edges' small steps from the k-mesh to the true extrema, and the spin–orbit shift"], "caution": "Some of these results are doubtful; see the notes after them.", "electron_barrier_eV": 0.83, "hole_barrier_eV": 0.4, "hse06_band_gap_eV": 1.23, "interface_energy_J_per_m2": 0.74, "interface_energy_with_no_reservoir_J_per_m2": 0.89, "values_are": "means over the cells", "cells_without_a_result": 0, "barrier_standard_error_eV": 0.08, "barrier_standard_error_is": "from the 0.14 eV by which such a contact's cells usually scatter", "chemical_potentials_against_the_elements_eV": {"Ga": -0.45, "As": -0.45, "Ag": -0.03, "In": -0.08}, "cells": [{"contact_face": "(100)", "contact_strains_percent": [1.6, -4.2], "area_angstrom2": 68.2, "formula": "Ag39As42Ga42In17", "electron_barrier_eV": 0.89, "hole_barrier_eV": 0.34, "interface_energy_J_per_m2": 0.75, "k_mesh": [6, 2, 1], "largest_force_eV_per_angstrom": 0.054, "relaxation_settled": true, "thickest_mixed_layer_angstrom": 0.0, "contact_atoms": 56, "contact_atoms_over_3.6_angstrom_from_the_semiconductors": 40, "structure_from_the_learned_potential": {"lattice_angstrom": [[0.0, 5.671, 0.0], [-12.029, 0.0, 0.0], [-2.0, -2.89, 43.824]], "species": ["Ag", "Ag", "Ag", "Ag", "Ag", "Ag", "Ag", "Ag", "Ag", "In", "Ag", "In", "Ag", "In", "In", "In", "As", "As", "As", "Ga", "Ga", "Ga", "Ga", "Ga", "Ga", "As", "As", "As", "As", "As", "As", "Ga", "Ga", "Ga", "Ga", "Ga", "Ga", "As", "As", "As", "Ga", "As", "Ga", "As", "Ga", "As", "Ga", "As", "Ga", "As", "Ga", "As", "Ga", "As", "Ga", "As", "Ga", "As", "Ga", "As", "Ga", "As", "Ga", "As", "Ga", "As", "Ga", "As", "Ga", "As", "Ga", "As", "Ga", "As", "Ga", "As", "Ga", "As", "Ga", "As", "Ga", "As", "As", "As", "As", "Ga", "Ga", "Ga", "Ga", "Ga", "Ga", "As", "As", "As", "As", "Ga", "Ga", "Ga", "As", "As", "In", "Ag", "In", "In", "Ag", "In", "Ag", "Ag", "Ag", "Ag", "Ag", "Ag", "Ag", "Ag", "Ag", "Ag", "Ag", "In", "Ag", "In", "Ag", "In", "Ag", "In", "Ag", "Ag", "Ag", "Ag", "Ag", "Ag", "Ag", "Ag", "Ag", "In", "Ag", "In", "Ag", "In", "Ag", "In"], "cartesian_positions_angstrom": [[-8.405, 3.444, -18.695], [-11.413, 3.435, -18.689], [-5.457, 3.405, -18.653], [-8.407, 0.638, -18.658], [-2.348, 0.513, -18.634], [-11.41, 0.622, -18.656], [-5.447, 0.532, -18.631], [-2.346, 3.392, -18.635], [-6.858, 1.98, -16.567], [-9.903, 2.176, -16.565], [-0.895, 1.933, -16.565], [-3.854, 1.898, -16.573], [-9.916, 4.971, -16.597], [-0.744, 4.714, -16.486], [-7.1, 4.757, -16.463], [-3.964, 4.69, -16.427], [-2.0, 1.544, -14.092], [-6.007, 1.529, -14.078], [-10.009, 1.338, -14.03], [-0.063, 5.66, -14.026], [-7.936, 5.653, -13.996], [-4.003, 5.746, -13.945], [-10.019, 2.832, -12.048], [-2.003, 2.866, -12.043], [-6.004, 2.854, -12.034], [-12.022, 4.245, -12.033], [-8.012, 4.232, -12.019], [-4.004, 4.271, -12.003], [-1.999, 1.423, -10.043], [-10.021, 1.416, -10.036], [-6.01, 1.419, -10.034], [-12.025, 5.673, -10.028], [-8.016, 5.672, -10.024], [-4.004, 5.681, -10.002], [-2.0, 2.83, -8.024], [-10.022, 2.836, -8.021], [-6.014, 2.832, -8.021], [-8.017, 4.252, -8.02], [-12.027, 4.253, -8.022], [-4.006, 4.247, -8.013], [0.0, 0.0, -6.015], [-2.005, 1.418, -6.015], [-8.019, 0.0, -6.015], [-10.024, 1.418, -6.015], [-4.01, 0.0, -6.015], [-6.015, 1.418, -6.015], [-10.024, 2.835, -4.01], [0.0, 4.253, -4.01], [-6.015, 2.835, -4.01], [-8.019, 4.253, -4.01], [-2.005, 2.835, -4.01], [-4.01, 4.253, -4.01], [-8.019, 0.0, -2.005], [-10.024, 1.418, -2.005], [-4.01, 0.0, -2.005], [-6.015, 1.418, -2.005], [0.0, 0.0, -2.005], [-2.005, 1.418, -2.005], [-6.015, 2.835, 0.0], [-8.019, 4.253, 0.0], [-2.005, 2.835, 0.0], [-4.01, 4.253, 0.0], [-10.024, 2.835, 0.0], [-12.029, 4.253, 0.0], [-4.01, 0.0, 2.005], [-6.015, 1.418, 2.005], [0.0, 0.0, 2.005], [-2.005, 1.418, 2.005], [-8.019, 0.0, 2.005], [-10.024, 1.418, 2.005], [-2.005, 2.835, 4.01], [-4.01, 4.253, 4.01], [-10.024, 2.835, 4.01], [-12.029, 4.253, 4.01], [-6.015, 2.835, 4.01], [-8.019, 4.253, 4.01], [0.0, 0.0, 6.015], [-2.005, 1.418, 6.015], [-8.019, 0.0, 6.015], [-10.024, 1.418, 6.015], [-4.01, 0.0, 6.015], [-6.015, 1.418, 6.015], [-8.018, 4.26, 8.029], [-12.03, 4.251, 8.027], [-4.012, 4.262, 8.032], [-6.015, 2.847, 8.004], [-2.009, 2.839, 8.014], [-10.022, 2.837, 8.018], [-12.029, 5.671, 10.038], [-4.021, 5.699, 10.038], [-8.008, 5.689, 10.038], [-2.009, 1.406, 10.014], [-6.016, 1.446, 10.013], [-10.02, 1.395, 10.016], [-12.031, 4.167, 12.015], [-6.01, 2.911, 11.974], [-2.094, 2.842, 11.984], [-9.955, 2.817, 11.992], [-8.01, 4.352, 12.079], [-4.028, 4.385, 12.092], [-5.904, 1.76, 14.396], [-11.874, 2.116, 14.522], [-2.729, 1.845, 14.43], [-9.038, 1.902, 14.432], [-5.887, 4.645, 14.486], [-11.914, 4.992, 14.544], [-2.985, 4.741, 14.531], [-8.81, 4.797, 14.546], [-1.395, 3.421, 16.583], [-4.409, 0.482, 16.564], [-4.398, 3.293, 16.574], [-7.393, 3.312, 16.572], [-7.375, 0.491, 16.578], [-10.389, 3.442, 16.61], [-10.375, 0.575, 16.637], [-1.412, 0.563, 16.629], [-5.888, 4.739, 18.744], [-5.892, 1.906, 18.722], [-2.898, 1.942, 18.748], [-2.908, 4.773, 18.733], [-11.917, 4.828, 18.765], [-11.909, 1.994, 18.71], [-8.888, 1.956, 18.754], [-8.873, 4.788, 18.744], [-7.378, 3.343, 20.892], [-4.402, 3.334, 20.892], [-4.406, 0.502, 20.895], [-1.392, 0.551, 20.873], [-1.388, 3.381, 20.871], [-10.407, 3.39, 20.868], [-10.402, 0.558, 20.869], [-7.375, 0.511, 20.896], [-5.892, 4.747, 23.076], [-5.894, 1.914, 23.076], [-2.879, 1.942, 23.006], [-2.895, 4.772, 23.028], [-11.911, 4.816, 22.987], [-11.909, 1.984, 23.031], [-8.919, 1.956, 22.995], [-8.889, 4.783, 23.02]]}, "structure_relaxed_in_r2scan": {"lattice_angstrom": [[0.0, 5.671, 0.0], [-12.029, 0.0, 0.0], [-2.034, -2.869, 44.06]], "species": ["Ag", "Ag", "Ag", "Ag", "Ag", "Ag", "Ag", "Ag", "Ag", "In", "Ag", "In", "Ag", "In", "In", "In", "As", "As", "As", "Ga", "Ga", "Ga", "Ga", "Ga", "Ga", "As", "As", "As", "As", "As", "As", "Ga", "Ga", "Ga", "Ga", "Ga", "Ga", "As", "As", "As", "Ga", "As", "Ga", "As", "Ga", "As", "Ga", "As", "Ga", "As", "Ga", "As", "Ga", "As", "Ga", "As", "Ga", "As", "Ga", "As", "Ga", "As", "Ga", "As", "Ga", "As", "Ga", "As", "Ga", "As", "Ga", "As", "Ga", "As", "Ga", "As", "Ga", "As", "Ga", "As", "Ga", "As", "As", "As", "As", "Ga", "Ga", "Ga", "Ga", "Ga", "Ga", "As", "As", "As", "As", "Ga", "Ga", "Ga", "As", "As", "In", "Ag", "In", "In", "Ag", "In", "Ag", "Ag", "Ag", "Ag", "Ag", "Ag", "Ag", "Ag", "Ag", "Ag", "Ag", "In", "Ag", "In", "Ag", "In", "Ag", "In", "Ag", "Ag", "Ag", "Ag", "Ag", "Ag", "Ag", "Ag", "Ag", "In", "Ag", "In", "Ag", "In", "Ag", "In"], "cartesian_positions_angstrom": [[-8.348, 3.433, -18.746], [-11.411, 3.427, -18.753], [-5.423, 3.359, -18.735], [-8.336, 0.634, -18.72], [-2.294, 0.463, -18.761], [-11.406, 0.615, -18.756], [-5.422, 0.473, -18.71], [-2.313, 3.356, -18.739], [-6.765, 1.958, -16.602], [-9.88, 2.17, -16.576], [-0.87, 1.901, -16.642], [-3.752, 1.775, -16.737], [-9.923, 4.963, -16.755], [-0.769, 4.685, -16.486], [-7.122, 4.733, -16.427], [-4.051, 4.532, -16.24], [-2.031, 1.591, -14.091], [-6.031, 1.561, -14.054], [-10.034, 1.302, -14.045], [-0.145, 5.674, -14.009], [-7.916, 5.67, -13.946], [-4.022, 5.793, -13.886], [-10.041, 2.814, -12.066], [-2.026, 2.88, -12.016], [-6.017, 2.871, -12.004], [-12.036, 4.247, -12.026], [-8.038, 4.225, -11.996], [-4.022, 4.297, -11.958], [-2.009, 1.431, -10.024], [-10.036, 1.43, -10.033], [-6.023, 1.427, -10.015], [-12.032, 5.682, -10.024], [-8.035, 5.686, -10.015], [-4.015, 5.7, -9.972], [-2.002, 2.838, -8.015], [-10.031, 2.842, -8.018], [-6.025, 2.841, -8.012], [-8.027, 4.258, -8.016], [-12.032, 4.26, -8.02], [-4.013, 4.249, -8.004], [0.0, 0.0, -6.015], [-2.005, 1.418, -6.015], [-8.019, 0.0, -6.015], [-10.024, 1.418, -6.015], [-4.01, 0.0, -6.015], [-6.015, 1.418, -6.015], [-10.024, 2.835, -4.01], [0.0, 4.253, -4.01], [-6.015, 2.835, -4.01], [-8.019, 4.253, -4.01], [-2.005, 2.835, -4.01], [-4.01, 4.253, -4.01], [-8.019, 0.0, -2.005], [-10.024, 1.418, -2.005], [-4.01, 0.0, -2.005], [-6.015, 1.418, -2.005], [0.0, 0.0, -2.005], [-2.005, 1.418, -2.005], [-6.015, 2.835, 0.0], [-8.019, 4.253, 0.0], [-2.005, 2.835, 0.0], [-4.01, 4.253, 0.0], [-10.024, 2.835, 0.0], [-12.029, 4.253, 0.0], [-4.01, 0.0, 2.005], [-6.015, 1.418, 2.005], [0.0, 0.0, 2.005], [-2.005, 1.418, 2.005], [-8.019, 0.0, 2.005], [-10.024, 1.418, 2.005], [-2.005, 2.835, 4.01], [-4.01, 4.253, 4.01], [-10.024, 2.835, 4.01], [-12.029, 4.253, 4.01], [-6.015, 2.835, 4.01], [-8.019, 4.253, 4.01], [0.0, 0.0, 6.015], [-2.005, 1.418, 6.015], [-8.019, 0.0, 6.015], [-10.024, 1.418, 6.015], [-4.01, 0.0, 6.015], [-6.015, 1.418, 6.015], [-8.016, 4.256, 8.01], [-12.026, 4.253, 8.019], [-4.005, 4.257, 8.012], [-6.011, 2.863, 7.986], [-1.996, 2.844, 8.007], [-10.025, 2.842, 8.011], [-12.022, 5.64, 10.044], [-4.021, 5.716, 9.986], [-7.988, 5.707, 9.99], [-1.993, 1.391, 9.986], [-6.006, 1.467, 9.976], [-10.018, 1.376, 9.984], [-12.014, 4.103, 12.003], [-5.992, 2.911, 11.958], [-2.136, 2.833, 11.942], [-9.88, 2.814, 11.938], [-7.99, 4.378, 12.023], [-4.016, 4.412, 12.035], [-5.906, 1.8, 14.398], [-11.891, 2.056, 14.669], [-2.768, 1.864, 14.391], [-9.027, 1.894, 14.385], [-5.89, 4.683, 14.5], [-11.917, 4.937, 14.529], [-2.999, 4.76, 14.513], [-8.796, 4.789, 14.526], [-1.439, 3.418, 16.604], [-4.419, 0.486, 16.594], [-4.408, 3.296, 16.592], [-7.387, 3.308, 16.59], [-7.375, 0.493, 16.596], [-10.349, 3.43, 16.626], [-10.343, 0.562, 16.638], [-1.447, 0.558, 16.615], [-5.893, 4.738, 18.784], [-5.9, 1.9, 18.802], [-2.888, 1.941, 18.792], [-2.922, 4.774, 18.776], [-11.918, 4.821, 18.783], [-11.91, 1.979, 18.714], [-8.895, 1.952, 18.802], [-8.864, 4.784, 18.792], [-7.395, 3.338, 20.981], [-4.389, 3.331, 20.973], [-4.403, 0.497, 20.983], [-1.373, 0.54, 20.949], [-1.37, 3.378, 20.942], [-10.417, 3.384, 20.945], [-10.414, 0.546, 20.946], [-7.383, 0.497, 20.992], [-5.894, 4.721, 23.235], [-5.901, 1.89, 23.18], [-2.868, 1.933, 23.11], [-2.888, 4.769, 23.1], [-11.905, 4.816, 23.154], [-11.899, 1.981, 23.168], [-8.924, 1.942, 23.116], [-8.891, 4.773, 23.125]]}}, {"contact_face": "(110)", "contact_strains_percent": [-4.2, -4.2], "area_angstrom2": 45.5, "formula": "Ag22As26Ga24In10", "electron_barrier_eV": 0.82, "hole_barrier_eV": 0.41, "interface_energy_J_per_m2": 0.74, "rough_electron_barriers_at_the_semiconductors_upper_and_lower_faces_from_the_field_in_its_middle_eV": [0.67, 0.97], "k_mesh": [4, 4, 1], "largest_force_eV_per_angstrom": 0.057, "relaxation_settled": true, "thickest_mixed_layer_angstrom": 0.0, "contact_atoms": 32, "contact_atoms_over_3.6_angstrom_from_the_semiconductors": 22, "structure_from_the_learned_potential": {"lattice_angstrom": [[4.01, 5.671, 0.0], [-4.01, 5.671, 0.0], [1.772, -1.632, 38.868]], "species": ["Ag", "Ag", "In", "In", "Ag", "Ag", "Ag", "Ag", "In", "In", "Ga", "Ga", "As", "As", "As", "As", "Ga", "Ga", "Ga", "Ga", "As", "As", "Ga", "As", "Ga", "As", "Ga", "As", "Ga", "As", "Ga", "As", "Ga", "As", "Ga", "As", "Ga", "As", "Ga", "As", "Ga", "As", "Ga", "As", "Ga", "As", "Ga", "As", "Ga", "As", "As", "As", "Ga", "Ga", "Ga", "Ga", "As", "As", "As", "As", "In", "In", "Ag", "Ag", "Ag", "Ag", "In", "In", "Ag", "Ag", "Ag", "Ag", "Ag", "Ag", "Ag", "In", "Ag", "In", "Ag", "Ag", "Ag", "Ag"], "cartesian_positions_angstrom": [[0.223, 0.632, -16.69], [0.227, 6.301, -16.69], [0.23, 9.085, -16.619], [0.231, 3.415, -16.616], [-1.773, 4.856, -15.276], [2.24, 4.854, -15.272], [-1.774, 7.729, -14.85], [2.233, 7.73, -14.849], [0.243, 6.225, -13.676], [-3.765, 6.23, -13.674], [-2.044, 8.458, -12.23], [1.967, 8.458, -12.23], [-0.024, 4.246, -11.971], [-0.024, 9.916, -11.973], [-2.0, 7.106, -10.092], [2.01, 7.106, -10.092], [0.003, 5.675, -9.978], [0.003, 11.345, -9.978], [-2.003, 8.494, -8.044], [2.006, 8.494, -8.044], [0.002, 4.243, -8.0], [0.002, 9.913, -8.0], [0.0, 0.0, -6.015], [-2.005, 7.088, -6.015], [0.0, 5.671, -6.015], [2.005, 7.088, -6.015], [2.005, 2.835, -4.01], [0.0, 9.924, -4.01], [-2.005, 2.835, -4.01], [0.0, 4.253, -4.01], [-4.01, 5.671, -2.005], [-2.005, 7.088, -2.005], [0.0, 5.671, -2.005], [2.005, 7.088, -2.005], [2.005, 2.835, 0.0], [0.0, 9.924, 0.0], [-2.005, 2.835, 0.0], [0.0, 4.253, 0.0], [0.0, 0.0, 2.005], [-2.005, 7.088, 2.005], [0.0, 5.671, 2.005], [2.005, 7.088, 2.005], [-2.005, 8.506, 4.01], [0.0, 9.924, 4.01], [-2.005, 2.835, 4.01], [0.0, 4.253, 4.01], [0.0, 0.0, 6.015], [-2.005, 7.088, 6.015], [0.0, 5.671, 6.015], [2.005, 7.088, 6.015], [-0.002, 9.906, 8.005], [-0.003, 4.235, 8.005], [-2.008, 8.501, 8.026], [2.002, 8.5, 8.026], [-0.003, 5.693, 9.954], [-0.003, 11.364, 9.954], [-2.008, 7.086, 10.046], [2.002, 7.085, 10.047], [-0.006, 4.562, 12.128], [0.0, 10.234, 12.128], [-2.007, 8.512, 12.283], [2.001, 8.503, 12.289], [-0.003, 6.137, 14.148], [-0.004, 0.465, 14.15], [0.0, 3.26, 14.468], [-0.004, 8.931, 14.468], [2.002, 7.468, 15.796], [-2.007, 7.468, 15.797], [-2.007, 4.687, 15.91], [2.002, 4.687, 15.913], [-0.003, 0.41, 17.43], [-0.005, 3.23, 17.453], [-0.003, 6.081, 17.43], [-0.004, 8.9, 17.453], [2.0, 7.474, 19.026], [2.001, 4.654, 19.043], [-2.009, 7.474, 19.025], [-2.008, 4.654, 19.044], [-0.003, 8.894, 20.571], [-0.007, 0.401, 20.639], [-0.002, 3.224, 20.571], [-0.008, 6.071, 20.641]]}, "structure_relaxed_in_r2scan": {"lattice_angstrom": [[4.01, 5.671, 0.0], [-4.01, 5.671, 0.0], [1.778, -1.551, 38.769]], "species": ["Ag", "Ag", "In", "In", "Ag", "Ag", "Ag", "Ag", "In", "In", "Ga", "Ga", "As", "As", "As", "As", "Ga", "Ga", "Ga", "Ga", "As", "As", "Ga", "As", "Ga", "As", "Ga", "As", "Ga", "As", "Ga", "As", "Ga", "As", "Ga", "As", "Ga", "As", "Ga", "As", "Ga", "As", "Ga", "As", "Ga", "As", "Ga", "As", "Ga", "As", "As", "As", "Ga", "Ga", "Ga", "Ga", "As", "As", "As", "As", "In", "In", "Ag", "Ag", "Ag", "Ag", "In", "In", "Ag", "Ag", "Ag", "Ag", "Ag", "Ag", "Ag", "In", "Ag", "In", "Ag", "Ag", "Ag", "Ag"], "cartesian_positions_angstrom": [[0.206, 0.59, -16.713], [0.207, 6.26, -16.713], [0.209, 9.043, -16.552], [0.209, 3.372, -16.548], [-1.792, 4.84, -15.309], [2.221, 4.84, -15.308], [-1.802, 7.711, -14.817], [2.205, 7.711, -14.816], [0.221, 6.151, -13.725], [-3.789, 6.155, -13.724], [-2.014, 8.482, -12.251], [1.996, 8.482, -12.251], [0.001, 4.257, -11.929], [0.001, 9.928, -11.93], [-1.992, 7.126, -10.082], [2.018, 7.126, -10.082], [0.013, 5.698, -9.951], [0.013, 11.369, -9.951], [-2.001, 8.504, -8.045], [2.009, 8.504, -8.045], [0.005, 4.254, -7.989], [0.005, 9.924, -7.989], [0.0, 0.0, -6.015], [-2.005, 7.088, -6.015], [0.0, 5.671, -6.015], [2.005, 7.088, -6.015], [2.005, 2.835, -4.01], [0.0, 9.924, -4.01], [-2.005, 2.835, -4.01], [0.0, 4.253, -4.01], [-4.01, 5.671, -2.005], [-2.005, 7.088, -2.005], [0.0, 5.671, -2.005], [2.005, 7.088, -2.005], [2.005, 2.835, 0.0], [0.0, 9.924, 0.0], [-2.005, 2.835, 0.0], [0.0, 4.253, 0.0], [0.0, 0.0, 2.005], [-2.005, 7.088, 2.005], [0.0, 5.671, 2.005], [2.005, 7.088, 2.005], [-2.005, 8.506, 4.01], [0.0, 9.924, 4.01], [-2.005, 2.835, 4.01], [0.0, 4.253, 4.01], [0.0, 0.0, 6.015], [-2.005, 7.088, 6.015], [0.0, 5.671, 6.015], [2.005, 7.088, 6.015], [-0.001, 9.912, 8.007], [-0.001, 4.242, 8.007], [-2.006, 8.503, 8.024], [2.004, 8.503, 8.025], [-0.001, 5.687, 9.963], [-0.001, 11.358, 9.963], [-2.006, 7.079, 10.014], [2.004, 7.078, 10.014], [-0.004, 4.575, 12.142], [0.006, 10.246, 12.142], [-2.004, 8.52, 12.266], [2.005, 8.505, 12.276], [-0.003, 6.107, 14.218], [-0.007, 0.436, 14.219], [0.001, 3.242, 14.491], [-0.005, 8.913, 14.491], [2.004, 7.456, 15.816], [-2.005, 7.454, 15.818], [-2.006, 4.669, 15.926], [2.004, 4.669, 15.929], [-0.005, 0.398, 17.429], [-0.006, 3.217, 17.453], [-0.005, 6.069, 17.43], [-0.004, 8.887, 17.453], [1.997, 7.467, 18.995], [1.999, 4.644, 18.996], [-2.012, 7.468, 18.993], [-2.011, 4.644, 18.997], [-0.008, 8.908, 20.493], [-0.019, 0.426, 20.606], [-0.006, 3.238, 20.493], [-0.02, 6.096, 20.606]]}}, {"contact_face": "(110)", "contact_strains_percent": [-4.2, -4.2], "area_angstrom2": 68.2, "formula": "Ag37As38Ga35In15", "electron_barrier_eV": 0.78, "hole_barrier_eV": 0.45, "interface_energy_J_per_m2": 0.74, "rough_electron_barriers_at_the_semiconductors_upper_and_lower_faces_from_the_field_in_its_middle_eV": [0.65, 0.9], "k_mesh": [4, 4, 1], "largest_force_eV_per_angstrom": 0.072, "relaxation_settled": true, "thickest_mixed_layer_angstrom": 0.2, "contact_atoms": 52, "contact_atoms_over_3.6_angstrom_from_the_semiconductors": 33, "structure_from_the_learned_potential": {"lattice_angstrom": [[4.01, 5.671, 0.0], [-8.019, 5.671, 0.0], [-1.727, 3.677, 39.115]], "species": ["Ag", "In", "In", "Ag", "Ag", "Ag", "Ag", "In", "Ag", "Ag", "Ag", "Ag", "In", "Ag", "Ag", "In", "In", "As", "As", "Ga", "As", "As", "As", "Ga", "As", "Ga", "Ga", "Ga", "Ga", "Ga", "As", "As", "As", "Ga", "As", "Ga", "As", "Ga", "As", "Ga", "As", "Ga", "As", "Ga", "As", "Ga", "As", "Ga", "As", "Ga", "As", "Ga", "As", "Ga", "As", "Ga", "As", "Ga", "As", "Ga", "As", "Ga", "As", "Ga", "As", "Ga", "As", "Ga", "As", "Ga", "As", "Ga", "As", "Ga", "As", "As", "As", "As", "Ga", "Ga", "Ga", "Ga", "As", "Ga", "Ga", "As", "As", "As", "In", "As", "Ga", "In", "In", "Ag", "Ag", "Ag", "Ag", "Ag", "Ag", "Ag", "Ag", "Ag", "Ag", "In", "In", "In", "Ag", "Ag", "Ag", "Ag", "Ag", "Ag", "Ag", "Ag", "In", "Ag", "In", "Ag", "In", "Ag", "Ag", "Ag", "Ag", "Ag", "Ag"], "cartesian_positions_angstrom": [[2.21, 5.726, -16.636], [-4.347, 7.312, -16.602], [-3.063, 3.797, -16.511], [-7.085, 6.498, -16.591], [-1.717, 8.253, -16.494], [-0.552, 5.078, -16.369], [-3.819, 9.788, -15.176], [1.427, 3.411, -15.226], [-1.153, 2.345, -15.067], [-5.113, 4.922, -14.949], [0.092, 7.388, -14.556], [-2.32, 5.94, -14.29], [-7.196, 6.459, -13.577], [2.074, 5.718, -13.573], [-4.559, 7.439, -13.66], [-1.877, 8.315, -12.536], [-1.994, 2.84, -12.37], [-4.007, 4.63, -12.389], [0.078, 4.551, -12.204], [1.817, 2.893, -11.82], [-4.075, 9.928, -12.027], [-1.971, 7.118, -10.1], [2.01, 7.122, -10.052], [-3.98, 5.7, -10.123], [-6.034, 7.062, -9.919], [0.014, 5.685, -10.032], [-4.043, 11.332, -9.944], [-1.984, 8.492, -8.056], [-2.003, 2.846, -8.032], [-6.031, 8.522, -7.97], [-4.005, 4.272, -8.078], [-0.001, 4.266, -8.022], [-4.008, 9.892, -7.985], [-4.01, 5.671, -6.015], [-2.005, 7.088, -6.015], [0.0, 0.0, -6.015], [-6.015, 7.088, -6.015], [0.0, 5.671, -6.015], [-2.005, 1.418, -6.015], [-2.005, 8.506, -4.01], [-4.01, 4.253, -4.01], [2.005, 2.835, -4.01], [-4.01, 9.924, -4.01], [-2.005, 2.835, -4.01], [0.0, 4.253, -4.01], [-4.01, 5.671, -2.005], [-2.005, 7.088, -2.005], [0.0, 0.0, -2.005], [-6.015, 7.088, -2.005], [0.0, 5.671, -2.005], [-2.005, 1.418, -2.005], [-2.005, 8.506, 0.0], [-4.01, 4.253, 0.0], [2.005, 2.835, 0.0], [-4.01, 9.924, 0.0], [-2.005, 2.835, 0.0], [0.0, 4.253, 0.0], [-4.01, 5.671, 2.005], [-2.005, 7.088, 2.005], [0.0, 0.0, 2.005], [-6.015, 7.088, 2.005], [0.0, 5.671, 2.005], [-2.005, 1.418, 2.005], [-2.005, 8.506, 4.01], [-4.01, 4.253, 4.01], [2.005, 2.835, 4.01], [-4.01, 9.924, 4.01], [-2.005, 2.835, 4.01], [0.0, 4.253, 4.01], [-4.01, 5.671, 6.015], [-2.005, 7.088, 6.015], [0.0, 0.0, 6.015], [-6.015, 7.088, 6.015], [0.0, 5.671, 6.015], [-2.005, 1.418, 6.015], [-4.002, 9.928, 8.007], [-4.013, 4.252, 8.038], [-0.012, 4.244, 8.05], [-6.014, 8.543, 7.966], [-2.02, 2.829, 8.033], [-1.995, 8.497, 8.03], [-3.999, 11.416, 9.943], [-5.988, 7.117, 9.941], [-3.987, 5.668, 10.046], [-0.027, 5.576, 10.12], [1.952, 7.078, 10.072], [-1.982, 7.074, 10.036], [-3.829, 10.125, 12.032], [-5.994, 8.588, 12.122], [-3.922, 4.5, 12.222], [-2.361, 2.545, 12.249], [-1.885, 8.266, 12.432], [-0.533, 4.608, 12.697], [2.079, 5.662, 13.308], [-7.266, 6.565, 13.483], [-2.714, 6.05, 14.112], [-0.075, 7.068, 14.288], [-5.276, 4.918, 14.599], [-1.372, 2.428, 14.674], [-3.969, 9.777, 14.843], [1.286, 3.272, 14.834], [-0.824, 4.84, 16.08], [-1.999, 8.134, 16.061], [-4.698, 7.305, 16.096], [-3.395, 3.622, 16.216], [1.899, 5.678, 16.262], [-7.42, 6.529, 16.316], [-5.424, 4.97, 17.7], [-2.761, 5.969, 17.845], [1.23, 3.246, 17.778], [-4.078, 9.702, 17.725], [-0.091, 6.97, 17.887], [-1.436, 2.34, 17.824], [-4.782, 7.378, 19.287], [-7.452, 6.45, 19.292], [1.904, 5.527, 19.358], [-0.769, 4.593, 19.492], [-3.439, 3.681, 19.468], [-2.099, 8.374, 19.387], [-4.137, 9.749, 20.819], [-5.454, 5.119, 20.926], [-1.442, 2.136, 20.993], [1.24, 3.035, 20.945], [-2.792, 6.1, 21.046], [-0.11, 6.989, 20.96]]}, "structure_relaxed_in_r2scan": {"lattice_angstrom": [[4.01, 5.671, 0.0], [-8.019, 5.671, 0.0], [-1.74, 3.683, 39.058]], "species": ["Ag", "In", "In", "Ag", "Ag", "Ag", "Ag", "In", "Ag", "Ag", "Ag", "Ag", "In", "Ag", "Ag", "In", "In", "As", "As", "Ga", "As", "As", "As", "Ga", "As", "Ga", "Ga", "Ga", "Ga", "Ga", "As", "As", "As", "Ga", "As", "Ga", "As", "Ga", "As", "Ga", "As", "Ga", "As", "Ga", "As", "Ga", "As", "Ga", "As", "Ga", "As", "Ga", "As", "Ga", "As", "Ga", "As", "Ga", "As", "Ga", "As", "Ga", "As", "Ga", "As", "Ga", "As", "Ga", "As", "Ga", "As", "Ga", "As", "Ga", "As", "As", "As", "As", "Ga", "Ga", "Ga", "Ga", "As", "Ga", "Ga", "As", "As", "As", "In", "As", "Ga", "In", "In", "Ag", "Ag", "Ag", "Ag", "Ag", "Ag", "Ag", "Ag", "Ag", "Ag", "In", "In", "In", "Ag", "Ag", "Ag", "Ag", "Ag", "Ag", "Ag", "Ag", "In", "Ag", "In", "Ag", "In", "Ag", "Ag", "Ag", "Ag", "Ag", "Ag"], "cartesian_positions_angstrom": [[2.197, 5.707, -16.658], [-4.377, 7.332, -16.616], [-3.086, 3.801, -16.539], [-7.106, 6.487, -16.62], [-1.754, 8.282, -16.538], [-0.569, 5.052, -16.383], [-3.858, 9.791, -15.202], [1.391, 3.414, -15.176], [-1.195, 2.346, -15.091], [-5.142, 4.926, -14.996], [0.043, 7.416, -14.613], [-2.336, 5.955, -14.299], [-7.265, 6.469, -13.628], [1.994, 5.738, -13.584], [-4.592, 7.425, -13.668], [-1.84, 8.268, -12.535], [-1.993, 2.814, -12.377], [-3.991, 4.633, -12.408], [0.092, 4.492, -12.142], [1.855, 2.894, -11.784], [-4.034, 9.924, -12.04], [-1.963, 7.12, -10.057], [2.015, 7.122, -10.033], [-3.961, 5.695, -10.123], [-6.009, 7.05, -9.896], [0.023, 5.687, -10.01], [-4.024, 11.33, -9.955], [-1.978, 8.502, -8.041], [-1.999, 2.847, -8.023], [-6.024, 8.525, -7.966], [-3.996, 4.274, -8.073], [0.003, 4.264, -8.009], [-4.001, 9.899, -7.986], [-4.01, 5.671, -6.015], [-2.005, 7.088, -6.015], [0.0, 0.0, -6.015], [-6.015, 7.088, -6.015], [0.0, 5.671, -6.015], [-2.005, 1.418, -6.015], [-2.005, 8.506, -4.01], [-4.01, 4.253, -4.01], [2.005, 2.835, -4.01], [-4.01, 9.924, -4.01], [-2.005, 2.835, -4.01], [0.0, 4.253, -4.01], [-4.01, 5.671, -2.005], [-2.005, 7.088, -2.005], [0.0, 0.0, -2.005], [-6.015, 7.088, -2.005], [0.0, 5.671, -2.005], [-2.005, 1.418, -2.005], [-2.005, 8.506, 0.0], [-4.01, 4.253, 0.0], [2.005, 2.835, 0.0], [-4.01, 9.924, 0.0], [-2.005, 2.835, 0.0], [0.0, 4.253, 0.0], [-4.01, 5.671, 2.005], [-2.005, 7.088, 2.005], [0.0, 0.0, 2.005], [-6.015, 7.088, 2.005], [0.0, 5.671, 2.005], [-2.005, 1.418, 2.005], [-2.005, 8.506, 4.01], [-4.01, 4.253, 4.01], [2.005, 2.835, 4.01], [-4.01, 9.924, 4.01], [-2.005, 2.835, 4.01], [0.0, 4.253, 4.01], [-4.01, 5.671, 6.015], [-2.005, 7.088, 6.015], [0.0, 0.0, 6.015], [-6.015, 7.088, 6.015], [0.0, 5.671, 6.015], [-2.005, 1.418, 6.015], [-4.004, 9.931, 8.003], [-4.017, 4.249, 8.035], [-0.016, 4.239, 8.038], [-6.014, 8.54, 7.972], [-2.026, 2.818, 8.038], [-2.0, 8.496, 8.023], [-4.004, 11.407, 9.951], [-5.986, 7.102, 9.932], [-3.99, 5.649, 10.06], [-0.026, 5.564, 10.114], [1.948, 7.08, 10.075], [-1.992, 7.059, 10.007], [-3.85, 10.108, 12.035], [-6.042, 8.611, 12.103], [-3.942, 4.482, 12.253], [-2.284, 2.581, 12.261], [-1.893, 8.249, 12.416], [-0.53, 4.634, 12.722], [2.069, 5.682, 13.331], [-7.256, 6.553, 13.502], [-2.707, 6.075, 14.154], [-0.093, 7.076, 14.314], [-5.269, 4.92, 14.634], [-1.36, 2.42, 14.71], [-3.964, 9.777, 14.874], [1.3, 3.263, 14.851], [-0.809, 4.829, 16.102], [-2.0, 8.162, 16.096], [-4.699, 7.317, 16.146], [-3.38, 3.621, 16.232], [1.905, 5.688, 16.279], [-7.416, 6.528, 16.334], [-5.422, 4.975, 17.711], [-2.759, 5.981, 17.842], [1.247, 3.241, 17.782], [-4.073, 9.711, 17.739], [-0.088, 6.974, 17.869], [-1.422, 2.34, 17.837], [-4.776, 7.382, 19.273], [-7.434, 6.435, 19.274], [1.91, 5.533, 19.313], [-0.775, 4.602, 19.447], [-3.451, 3.68, 19.428], [-2.091, 8.372, 19.373], [-4.154, 9.754, 20.785], [-5.464, 5.121, 20.897], [-1.454, 2.145, 20.921], [1.233, 3.053, 20.871], [-2.802, 6.095, 20.998], [-0.109, 6.97, 20.928]]}}], "notes_on_the_results": {"notes": ["in cells 2 and 3 the two interfaces together are rich in the semiconductor's anions, as the search could choose among a face's endings and add atoms; a real contact with fewer to draw on could have another barrier", "the search could add or remove atoms at the chemical potentials given, as if from a reservoir, and the interface energy includes what that gained; had the two crystals been their only source, with pure elements left over, the same cells would give 0.89 J/m², or less if those elements reacted in turn", "the calculated gap is 0.2 to 0.4 eV narrower than the measured one"]}, "run_times": ["structure search with the learned potential PET-MAD, 3 runs (82 to 140 atoms): 501 to 781 s each on 16 vCPUs (AMD EPYC).", "r²SCAN relaxation in our DFT code, 3 runs (82 to 140 atoms): 63 to 317 s each on 16 vCPUs (AMD EPYC).", "r²SCAN single point in our DFT code (140 atoms): 2,611 s on 16 vCPUs (Intel Xeon).", "r²SCAN single point in our DFT code, 2 runs (82 to 125 atoms): 129 to 367 s each on 16 vCPUs (AMD EPYC, Intel Xeon)."]}